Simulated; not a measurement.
{"formula": "Ca3AlAs3", "space_group": "Pnma", "property": "Seebeck coefficient against doping and temperature", "of": {"carriers": "electrons"}, "method": {"name": "Boltzmann equation at a constant relaxation time, on r²SCAN's bands with spin–orbit coupling", "program": "The DFT code and BoltzTraP2 26.3.1", "known_error": "In our only tests with gaps over 1 eV in r²SCAN, on three oxides and TiCoSb, whose gaps reach 2.2 eV, it fell short of all 14 measured coefficients, typically by a third. Our checks add no k-points between the lines that a note describes, so a value can occasionally be off by several times what they show, above all where many bands cross near an edge, as in a supercell."}, "notes": ["Each mass is that of one parabolic band with as many electrons and the same conductivity or Seebeck coefficient. Those are of the electrons alone, and count the undoped crystal's own among them.", "The values without an axis are for grains of all orientations side by side.", "While one sign of carrier conducts, the coefficient depends on how the relaxation time changes with energy, and not on its length. The second set of values has scattering in proportion to the density of states, which in doped crystals missed measurements by more, nearly always falling short, and sometimes had the wrong sign.", "The highest power factor is sought among the dopings of 10¹⁷ to 10²¹ per cm³ that give the coefficient the carriers' own sign, and leave the Fermi level within 0.5 eV of the gap.", "Doping only moves the Fermi level in the static crystal's bands, which is crude at 10²¹ per cm³. Phonon drag and polarons are left out, and whether the crystal can be so doped or so heated isn't calculated."], "caution": "Some of these results are doubtful; see the notes after them.", "structure": {"cell": {"a": 12.234, "b": 4.194, "c": 13.418}, "sites": [["Ca", "4c", 0.0678, 0.25, 0.1061], ["Ca", "4c", 0.2725, 0.25, 0.2876], ["Ca", "4c", 0.3526, 0.25, 1.0001], ["Al", "4c", 0.0597, 0.25, 0.7026], ["As", "4c", 0.0416, 0.25, 0.351], ["As", "4c", 0.1022, 0.25, 0.8847], ["As", "4c", 0.2452, 0.25, 0.6251]], "relaxed_in": "r²SCAN", "starting_structure": "a calculated one from the Materials Project"}, "values": {"net_doping_per_cm3": [1e+18, 1e+19, 1e+20, 1e+21], "seebeck_coefficient_microvolt_per_K": {"300 K": [-414, -223, -73, null], "600 K": [-504, -308, -130, null], "900 K": [-547, -358, -172, null]}, "seebeck_coefficient_with_scattering_by_density_of_states_microvolt_per_K": {"300 K": [-370, -182, -46, null], "600 K": [-456, -261, -91, null], "900 K": [-501, -308, -126, null]}, "seebeck_coefficient_by_axis_microvolt_per_K": {"a": {"300 K": [-414, -222, -70, null], "600 K": [-499, -302, -121, null], "900 K": [-531, -343, -150, null]}, "b": {"300 K": [-414, -222, -73, null], "600 K": [-504, -308, -133, null], "900 K": [-553, -362, -177, null]}, "c": {"300 K": [-417, -226, -76, null], "600 K": [-506, -310, -127, null], "900 K": [-530, -353, -162, null]}}, "conductivity_over_relaxation_time_1e18_per_ohm_m_s": {"300 K": [0.078, 0.78, 7.6, null], "600 K": [0.076, 0.76, 7.4, null], "900 K": [0.074, 0.73, 7.0, null]}, "conductivity_over_relaxation_time_by_axis_1e18_per_ohm_m_s": {"a": {"300 K": [0.04, 0.4, 3.8, null], "600 K": [0.038, 0.38, 3.6, null], "900 K": [0.036, 0.35, 3.3, null]}, "b": {"300 K": [0.17, 1.7, 17, null], "600 K": [0.17, 1.7, 16, null], "900 K": [0.17, 1.6, 16, null]}, "c": {"300 K": [0.02, 0.2, 2.1, null], "600 K": [0.02, 0.2, 2.0, null], "900 K": [0.02, 0.19, 1.8, null]}}, "undoped_seebeck_coefficient_microvolt_per_K": {"600 K": -449, "900 K": -388}, "undoped_seebeck_coefficient_with_scattering_by_density_of_states_microvolt_per_K": {"600 K": -617, "900 K": -519}, "undoped_seebeck_coefficient_by_axis_microvolt_per_K": {"a": {"600 K": -353, "900 K": -315}, "b": {"600 K": -603, "900 K": -472}, "c": {"600 K": 149, "900 K": -24}}, "undoped_conductivity_over_relaxation_time_1e18_per_ohm_m_s": {"600 K": 0.00022, "900 K": 0.012}, "undoped_conductivity_over_relaxation_time_by_axis_1e18_per_ohm_m_s": {"a": {"600 K": 0.00012, "900 K": 0.0059}, "b": {"600 K": 0.00045, "900 K": 0.024}, "c": {"600 K": 9.8e-05, "900 K": 0.0044}}, "undoped_carriers_of_each_sign_per_cm3": {"600 K": 2100000000000000.0, "900 K": 1.2e+17}, "fermi_level_above_the_conduction_band_bottom_eV": {"300 K": [-0.06, 0.01, 0.14, null], "600 K": [-0.17, -0.05, 0.12, null], "900 K": [-0.31, -0.13, 0.09, null]}, "conductivity_mass_in_electron_masses": {"300 K": [0.36, 0.36, 0.37, null], "600 K": [0.37, 0.37, 0.38, null], "900 K": [0.39, 0.39, 0.4, null]}, "seebeck_mass_in_electron_masses": {"300 K": [0.54, 0.54, 0.54, null], "600 K": [0.54, 0.54, 0.54, null], "900 K": [0.54, 0.54, 0.54, null]}, "highest_power_factor_over_relaxation_time_1e10_W_per_m_K2_s": {"300 K": 4.7, "600 K": 13, "900 K": 21}, "doping_at_that_power_factor_per_cm3": {"300 K": 3e+19, "600 K": 9e+19, "900 K": 1e+20}, "seebeck_coefficient_at_that_power_factor_microvolt_per_K": {"300 K": -133, "600 K": -138, "900 K": -149}, "gap_of_these_bands_eV": 1.01}, "ground_state": {"method": "r²SCAN", "program": "dft", "energy_above_hull_meV_per_atom": 0, "magnetic_order": "none"}, "notes_on_the_results": {"notes": ["The bands have a gap of 1.01 eV, against a gap of 1.08 eV without spin–orbit coupling.", "The sums count the calculated bands' states within 1.2 eV of the band edges, with BoltzTraP2's limit on the Fermi function's argument (fd._FD_XMAX) set to 60. For the second set, our script finds the mean squared velocity at each energy in bins of 0.005 meV, on up to eight randomly shifted k-meshes.", "BoltzTraP2 interpolated the bands from 217 k-points that symmetry leaves distinct, and misses further points near the edges by about 2 meV. The crystal's lattice planes lie up to 13.4 Å apart, so each k-point near a band edge was put on a line of 12 across the zone, at right angles to those planes. As a check, the sums were repeated with lines of half as many, and with a Fourier series that is smoother from one line to the next, each time with other random shifts. That changes the given tables of Seebeck coefficients and conductivities by 5% or less, with a coefficient's size taken as at least 86 μV/K and at most 500.", "The undoped values hang on the gap, and the coefficient above all on the assumption that electrons and holes have the same relaxation time. At 600 K they hold only for a perfect crystal, since a real one's defects can outnumber so few carriers. At 300 K so few carriers cross the gap that they aren't given.", "A null Seebeck coefficient at one doping is where the Fermi level would lie over 0.5 eV beyond the gap, which wasn't calculated.", "The remaining notes are on the crystal's structure and ground state.", "Learned potentials relaxed some other structures of this formula and put them higher, and DFT didn't calculate them, so one may still be lower.", "At its size, the gap in r²SCAN is typically 20 to 40% too narrow, by our tests, and can be under half the real one."]}, "run_times": {"this_property": ["r²SCAN+SOC single point with band energies, 3 runs (28 atoms, 12 k-points): from 74 s (bands at 20 k-points) to 4.1 min (bands at 83 k-points) on 16 vCPUs, summing to 7.2 min.", "r²SCAN+SOC single point with band energies (28 atoms, 12 k-points, bands at 85 k-points): 5.3 min on 16 vCPUs (Intel Xeon).", "BoltzTraP2, band interpolation and Boltzmann transport, 3 runs (28 atoms, 22 bands): from 14 s to 16 s (both of those: 217 irreducible k-points) on 4 vCPUs (AMD EPYC), summing to 46 s.", "Together these used 3.4 vCPU-hours."]}}